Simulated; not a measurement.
{"formula": "Pr5Sn3", "space_group": "P6_3/mcm", "property": "magnetic moments under pressure", "method": {"name": "r²SCAN, from cells of slightly less and more volume with the shape and atoms relaxed, at 0 K", "program": "our DFT code", "known_error": "In our tests of r²SCAN on three strongly magnetic metals, the net moment's fall with pressure was within 12% of the measured one in two of them, but three times too small in YFe₂, and in 29 crystals whose d ln m/d ln V was 1 or more, another meta-GGA found no magnetic order in half, and typically differed by a factor of two in the rest; none of those tests used our PAW files with 4f in the core."}, "notes": ["The values leave out spin–orbit coupling.", "The remaining notes are on the crystal's structure and ground state.", "Pr is calculated as trivalent, with its 4f electrons held in the core, so their moment and levels are left out. Its PAW file is pslibrary's, regenerated with an added f projector that was set by agreement with VASP.", "The ground state's values with spin–orbit coupling are our DFT code's without it, plus the changes that VASP finds in r²SCAN, since our DFT code can't add it with our PAW files that hold 4f electrons in the core."], "caution": "Some of these results are doubtful; see the notes after them.", "values": {"log_moment_slope_with_log_volume": null, "hydrostatic_bulk_modulus_GPa": 54.1}, "structure": {"cell": {"a": 9.372, "c": 6.945}, "sites": [["Pr", "4d", "1/3", "2/3", 0], ["Pr", "6g", 0.2432, 0, 0.25], ["Sn", "6g", 0.6067, 0, 0.25]], "relaxed_in": "r²SCAN", "starting_structure": "a calculated one from the Materials Project"}, "ground_state": {"method": "r²SCAN", "program": "our DFT code", "energy_above_hull_meV_per_atom": 0, "magnetic_order_without_4f_moments": "ferromagnetic", "kind_of_order_is_decided_in_this_method": false}, "notes_on_the_results": {"notes": ["With 2% less and more volume (steps of 0.02 in ln V), and the shape and atoms relaxed, in the same magnetic order, the pressure changes by +1.12 and −1.04 GPa, which is a bulk modulus of 54.1 GPa. Each 1% of volume changes a by 0.26% and c by 0.48%.", "The integral of the spin density's size, which is 0.11 μB per atom, changes by −12.12% when squeezed and by +6.54% when stretched. Those make no single slope, as where the spin state changes. The squeezed side alone gives a d ln m/d ln V of 6.06 and the stretched side 3.27, and neither counts as a result.", "The remaining notes are on the crystal's structure and ground state.", "DFT often gives a metal weak moments, outside its 4f shells, that the real one lacks, so this one's may not be real. In the real crystal, ordered 4f spins can induce such weak moments, and set their order."]}, "run_times": {"this_property": ["Our DFT code, r²SCAN relaxation in a fixed cell, 5 runs (16 atoms, 189 k-points, spin-polarised): from 51 s (2 steps) to 90 s (4 steps) on 16 vCPUs (AMD EPYC), summing to 5.8 min."]}}